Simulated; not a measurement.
{"formula": "CuC6N2H4SCl", "space_group": "Ima2", "property": "second-order optical susceptibility", "method": {"name": "r²SCAN perturbation theory to third order, for the electrons at low frequency with the ions held, on the structure from r²SCAN+rVV10", "program": "The DFT code, with our own scripts for the figures over directions", "known_error": "The error of these figures isn't known, since our tests against measurement counted no such run."}, "notes": ["The response has local fields but no excitons, and keeps r²SCAN's own gap, which is about 0.8 eV on its k-mesh, though a mesh can miss the band edges.", "The remaining notes are on the crystal's structure and ground state.", "r²SCAN binds monovalent Cu in halides too weakly against divalent Cu and the metal, by 0.3 to 0.5 eV for each Cu atom in our tests against measurement. So it makes the real CuCl, CuBr and CuI unstable, and halides with less Cu too stable.", "r²SCAN+rVV10 puts Cu's and Ag's filled d levels too high, so such a compound's gap is typically 0.6 to 1.1 eV too narrow, and can close."], "structure": {"cell": {"a": 12.108, "b": 3.728, "c": 15.456}, "sites": [["Cu", "4a", 0, 0, 0], ["C", "8c", 0.1323, 0.2376, 0.3085], ["C", "8c", 0.191, 0.1227, 0.8794], ["C", "8c", 0.1914, 0.0973, 0.2408], ["N", "8c", 0.1474, 0.5238, 0.4518], ["H", "8c", 0.043, 0.2559, 0.8082], ["H", "8c", 0.1472, -0.0135, 0.186], ["S", "4b", 0.25, 0.6522, 0.5137], ["Cl", "4a", 0, 0, 0.5948]], "relaxed_in": "r²SCAN+rVV10", "starting_structure": "a measured one from the Crystallography Open Database"}, "values": {"powder_d_pm_per_V": null, "largest_d_with_pump_and_harmonic_polarised_alike_pm_per_V": null}, "ground_state": {"method": "r²SCAN+rVV10", "program": "dft", "energy_above_hull_meV_per_atom": 294, "magnetic_order": "none"}, "notes_on_the_results": {"notes": ["This run failed a check, so its figures are only in these notes, as calculated, and aren't given as values. The crystal has Cu with Cl or Br, and its gap in r²SCAN is under 2 eV. In our tests r²SCAN made the susceptibilities of CuCl and CuBr a quarter larger than HSE06 did, which by Miller's rule doubles χ⁽²⁾.", "d = χ⁽²⁾/2 in pm/V, with x, y and z along a, b and c: d₃₁ = +79.8, d₃₃ = −14.1, d₃₂ = +3.97, and symmetry gives the rest.", "Kurtz and Perry's root mean square over orientations, as for a powder, is 51.0 pm/V. With the pump and its harmonic polarised alike, d reaches 89.5 pm/V, at θ = 56° from z and φ = 0° from x.", "The electrons' refractive index at low frequency is 2.544 for light polarised along a, 1.768 along b and 1.999 along c. Miller's ratio, the powder's d over the cube of the mean susceptibility of 3.53, is 1.157 pm/V. The run bounds its own numerical error at 0.03 pm/V in an entry of d.", "The groups that contain hydrogen are held in one orientation here. In a real crystal such groups often turn or are disordered, which can average their share of the effect away. Copper's filled 3d levels lie too high in r²SCAN, which often makes the gap far too narrow, so the electrons' response may be several times too large.", "The remaining notes are on the crystal's structure and ground state.", "Its volume ends 6% smaller than in the measured structure from which it began. The calculation leaves out thermal and zero-point expansion."]}, "run_times": {"this_property": ["r²SCAN DFPT Raman tensors and χ⁽²⁾ with their ground state (30 atoms, 24 k-points, further k-points of its own for the field's response): 3.0 min on 16 vCPUs (Intel Xeon)."]}}